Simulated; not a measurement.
{"formula": "K3Pa2PuSe6", "space_group": "C2/m", "property": "orbital make-up of the electronic states", "method": {"name": "r²SCAN+rVV10, with Löwdin's projections of the states", "program": "our DFT code", "known_error": "In our tests on 61 crystals, our DFT code and VASP agreed within 0.05 eV on a centre and 1 point on a share nine times in ten, but another choice of orbitals often changes a share by 10 to 60% of itself, and typically moves a centre by 0.1 eV, or by 0.3 for an early metal's d and 0.7 for a metal's p."}, "notes": ["Our DFT code projects the states on free atoms' orbitals, made orthogonal by Löwdin's method, and our own script averages over energy, so counts and shares are approximate.", "A shell's centre is the mean energy of the middle 80% of its filled states, over all its element's atoms, and its marks are the means around their 10% and 90% points. Its count includes its share of the bonds, so a formally empty shell has one too.", "Energies are from the valence-band top, and states are counted down to −12 eV, or −17 for K 3p, Pa 6d, Pu 6d and Se 4p. A shell may have gaps between its marks, so its centre is a mean and needn't be a level. Weight in a distant band can pull a mark far out, and the centre too.", "In reality the 5f states of Pa and Pu are much changed by spin–orbit coupling and by correlation, which are left out, so their figures are only a rough guide.", "The shares of the highest filled and the lowest empty state are means over any states that are degenerate with them. Those within 0.3 eV can differ, since a flatter band nearby can outweigh that state.", "The rest of the states lies in shells that aren't named, such as most elements' outer s, or in no orbital, as between the atoms. Most metals' empty p shells aren't projected on, so their neighbours' counts and shares take in part of that weight.", "The d shells of Pa and Pu are wide enough to take in part of the neighbours' states, so their weight in the filled states can be too high.", "These states are calculated without spin–orbit coupling, which would split Se 4p.", "The remaining notes are on the crystal's structure and ground state.", "Few compounds of Pa have been made, so a missing competing phase is likelier than usual.", "A partly filled 5f shell has several states in r²SCAN, and a calculation can end in one that is up to 0.1 eV per atom above the lowest, with another gap and another ranking of the magnetic orders.", "The ground state's moments on protactinium and plutonium are the spins alone, without the orbital moments that spin–orbit coupling brings. The real moments on protactinium and plutonium, and their order, may be quite different, or they may vanish.", "r²SCAN puts the filled 5f levels of protactinium and plutonium too high and the empty ones too low, so the real gap may be much wider than r²SCAN's.", "The ground state's band edges weren't searched for again with spin–orbit coupling, so its gap with that may be too wide. The ground state's two gaps alone don't show whether spin–orbit coupling has inverted the bands.", "r²SCAN+rVV10 can choose the wrong magnetic order, or give one to a crystal that really has none."], "structure": {"cell": {"a": 7.254, "b": 12.567, "c": 8.071, "beta": 107.44}, "sites": [["K", "2a", 0, 0, 0], ["K", "4g", 0, 0.3357, 0], ["Pa", "4h", 0, 0.167, 0.5], ["Pu", "2d", 0, 0.5, 0.5], ["Se", "4i", 0.2312, 0, 0.7148], ["Se", "8j", 0.2422, 0.3299, 0.7157]], "relaxed_in": "r²SCAN+rVV10", "starting_structure": "a calculated one from the Alexandria database"}, "values": {"filled_shells": {"K 3p": {"electrons_per_atom": 6.0, "centre_eV": -15.16, "lower_mark_eV": -15.3, "upper_mark_eV": -14.9}, "Pa 6d": {"electrons_per_atom": 2.5, "centre_eV": null, "lower_mark_eV": null, "upper_mark_eV": -1.0}, "Pa 5f": {"electrons_per_atom": 1.8, "centre_eV": -1.03, "lower_mark_eV": -3.5, "upper_mark_eV": -0.2}, "Pu 6d": {"electrons_per_atom": 1.9, "centre_eV": null, "lower_mark_eV": null, "upper_mark_eV": -1.7}, "Pu 5f": {"electrons_per_atom": 5.6, "centre_eV": -0.71, "lower_mark_eV": -1.7, "upper_mark_eV": -0.2}, "Se 4p": {"electrons_per_atom": 4.6, "centre_eV": -3.66, "lower_mark_eV": -4.8, "upper_mark_eV": -2.9}}, "shares_within_0.3_eV_of_the_valence_band_top_percent": {"Pa 5f": 46, "Pu 5f": 31, "Pa 6d": 13, "Se 4p": 3, "Pu 6d": 3, "the rest": 3}, "shares_within_0.3_eV_of_the_conduction_band_bottom_percent": {"Pa 5f": 70, "Pu 5f": 9, "Pa 6d": 8, "Pu 6d": 6, "Se 4p": 4, "the rest": 3}, "shares_of_the_highest_filled_state_percent": {"Pu 5f": 41, "Pa 5f": 31, "Pa 6d": 16, "Se 4p": 6, "Pu 6d": 2, "the rest": 4}, "shares_of_the_lowest_empty_state_percent": {"Pa 5f": 75, "Pu 6d": 13, "Se 4p": 5, "Pa 6d": 4, "the rest": 4}}, "ground_state": {"method": "r²SCAN+rVV10", "program": "our DFT code", "energy_above_hull_meV_per_atom": 19, "magnetic_order": "antiferromagnetic"}, "notes_on_the_results": {"notes": ["Part of Pa 6d lies far down, among the s bands, which pull its lower mark down to −12.8 eV, and can pull its centre too, which comes out at −4.64 eV, so neither is given as a value.", "Part of Pu 6d lies far down, among the s bands, which pull its lower mark down to −13.6 eV, and can pull its centre too, which comes out at −5.17 eV, so neither is given as a value.", "The highest energy at which K 3p holds most of the states is −15.06 eV, and the next band begins 0.75 eV above that."]}, "run_times": {"this_property": ["Our DFT code, r²SCAN+rVV10 single point with density of states (24 atoms, 75 k-points, 324-point k-mesh for the density of states, spin-polarised): 7.7 min on 16 vCPUs (Intel Xeon)."]}}